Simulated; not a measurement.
{"formula": "CsGe2SbCl8", "space_group": "P-1", "property": "orbital make-up of the electronic states", "method": {"name": "r²SCAN+rVV10, with Löwdin's projections of the states", "program": "our DFT code", "known_error": "In our tests on 61 crystals, our DFT code and VASP agreed within 0.05 eV on a centre and 1 point on a share nine times in ten, but another choice of orbitals often changes a share by 10 to 60% of itself, and typically moves a centre by 0.1 eV, or by 0.3 for an early metal's d and 0.7 for a metal's p."}, "notes": ["Our DFT code projects the states on free atoms' orbitals, made orthogonal by Löwdin's method, and our own script averages over energy, so counts and shares are approximate.", "A shell's centre is the mean energy of the middle 80% of its filled states, over all its element's atoms, and its marks are the means around their 10% and 90% points. Its count includes its share of the bonds, so a formally empty shell has one too.", "Energies are from the valence-band top, and states are counted down to −17 eV. A shell may have gaps between its marks, so its centre is a mean and needn't be a level. Weight in a distant band can pull a mark far out, and the centre too.", "The shares of the highest filled and the lowest empty state are means over any states that are degenerate with them. Those within 0.3 eV can differ, since a flatter band nearby can outweigh that state.", "The rest of the states lies in shells that aren't named, such as most elements' outer s, or in no orbital, as between the atoms. Most metals' empty p shells aren't projected on, so their neighbours' counts and shares take in part of that weight.", "The empty d shell of Cs isn't projected on, so the other atoms' shares take in part of that weight.", "These states are calculated without spin–orbit coupling, which would split Cs 5p and Sb 5p.", "The remaining notes are on the crystal's structure and ground state.", "The gap of a halide in r²SCAN+rVV10 is typically 25 to 35% too narrow, by our tests."], "caution": "The crystal's structure or ground state is in some doubt; see the notes after the results.", "structure": {"cell": {"a": 5.906, "b": 7.255, "c": 9.012, "alpha": 81.61, "beta": 94.65, "gamma": 103.23}, "sites": [["Cs", "1a", 0, 0, 0], ["Ge", "2i", 0.4369, 0.6464, 0.3199], ["Sb", "1b", 0, 0, 0.5], ["Cl", "2i", 0.2021, 0.272, 0.2974], ["Cl", "2i", 0.053, 0.7131, 0.3489], ["Cl", "2i", 0.4124, 0.6975, 0.0678], ["Cl", "2i", 0.376, -0.0036, 0.6812]], "relaxed_in": "r²SCAN+rVV10", "starting_structure": "a calculated one from the Alexandria database"}, "values": {"filled_shells": {"Cs 5p": {"electrons_per_atom": 6.0, "centre_eV": -6.96, "lower_mark_eV": -7.1, "upper_mark_eV": -6.7}, "Ge 4s": {"electrons_per_atom": 1.9, "centre_eV": -5.75, "lower_mark_eV": -10.8, "upper_mark_eV": -0.7}, "Ge 4p": {"electrons_per_atom": 1.6, "centre_eV": null, "lower_mark_eV": null, "upper_mark_eV": -1.1}, "Sb 5s": {"electrons_per_atom": 2.0, "centre_eV": -7.4, "lower_mark_eV": -12.0, "upper_mark_eV": -0.4}, "Sb 5p": {"electrons_per_atom": 1.9, "centre_eV": null, "lower_mark_eV": null, "upper_mark_eV": -3.0}, "Cl 3p": {"electrons_per_atom": 5.4, "centre_eV": -2.58, "lower_mark_eV": -4.8, "upper_mark_eV": -1.2}}, "shares_within_0.3_eV_of_the_valence_band_top_percent": {"Cl 3p": 70, "Sb 5s": 14, "Ge 4s": 10, "Ge 4p": 4, "the rest": 1}, "shares_within_0.3_eV_of_the_conduction_band_bottom_percent": {"Sb 5p": 48, "Ge 4p": 23, "Cl 3p": 19, "the rest": 10}, "shares_of_the_highest_filled_state_percent": {"Cl 3p": 65, "Ge 4s": 17, "Sb 5s": 10, "Ge 4p": 6, "the rest": 1}, "shares_of_the_lowest_empty_state_percent": {"Sb 5p": 42, "Ge 4p": 30, "Cl 3p": 18, "Ge 4s": 1, "the rest": 11}}, "ground_state": {"method": "r²SCAN+rVV10", "program": "our DFT code", "energy_above_hull_meV_per_atom": 69, "magnetic_order": "none"}, "notes_on_the_results": {"notes": ["Part of Ge 4p lies far down, among the s bands, which pull its lower mark down to −15.1 eV, and can pull its centre too, which comes out at −4.76 eV, so neither is given as a value.", "Part of Sb 5p lies far down, among the s bands, which pull its lower mark down to −15.0 eV, and can pull its centre too, which comes out at −5.50 eV, so neither is given as a value.", "The highest energy at which Cs 5p holds most of the states is −6.83 eV, and the next band begins 2.00 eV above that.", "The remaining notes are on the crystal's structure and ground state.", "The crystal's relaxation moved far from the starting structure."]}, "run_times": {"this_property": ["Our DFT code, r²SCAN+rVV10 single point with density of states (12 atoms, 60 k-points, 560-point k-mesh for the density of states): 68 s on 16 vCPUs (Intel Xeon)."]}}